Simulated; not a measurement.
{"material": "amorphous SiO₂/largely crystalline HfO₂ with an oxide layer of 50% Ce and 50% Nb", "family": "dipole layers between amorphous silica and largely crystalline hafnia", "design": {"dopant": "Nb", "codopant": "Ce", "share": 50}, "added_cations_1e14_per_cm2": {"Ce": 3.63, "Nb": 3.63}, "method": "Learned potentials made this structure. NEP89 quenched the two films, and PET-MAD relaxed them, and then, with every mass set to 25 u, melted the middle of the stack at 5000 K, held it at 3200 K for 4.5 ps, cooled it to 1400 K in 9 ps and then to 100 K, and relaxed it. r²SCAN at 500 eV (PAW, Γ point, dipole correction) then relaxed it for up to 12 steps, towards 0.12 eV/Å. Atoms tagged 0 stayed where the potentials put them, and those tagged 2 moved as one body. The undoped stacks' and crystalline oxides' values were calculated beforehand in the DFT code, with the same PAW files. A threshold shift is the vacuum step of a blank, which is the same stack with a layer of HfO₂, less this stack's.", "check_against_measurements": "This method missed its check: for six elements, differences between mean shifts were 0.32 V off, where 0.25 was allowed and predicting no change gives 0.44. That supports a large change's direction, and not its size. The other quantities are unchecked. No measured shift was compared for Ce. No measured shift was compared for Nb.", "limits": "There is no silicon channel, gate metal or fixed charge, and the layer was put at the interface by hand. The potentials have no explicit long-range electrostatics. PET-MAD's energies favour large dipoles more than r²SCAN's do, so it probably exaggerates differences between layers. The slab's free faces can set its gap. The melt's height is fixed by an assumed volume for each oxide, which the added thickness mostly repeats.", "note": "This is one small glass. Its step scatters from glass to glass by 0.6 to 1.2 V, depending on the layer, so only the mean of many is a prediction. A state's shares are as the DFT code divides it among the atoms, and another division would give other shares.", "zero_of_the_shifts": "The blank only adds HfO₂ to HfO₂, which should shift nothing, yet its vacuum step lies 0.26 ± 0.05 V from that of the stack with no layer, for an unknown cause. So the zero of these shifts is unsure by about that much, and those from the blank were mostly more negative than the measured ones.", "threshold_shift_of_all_cells_V": {"mean": -0.477, "standard_error": 0.052, "cells": 123, "mean_from_the_stack_with_no_layer": -0.204}, "r2SCAN": {"vacuum_step_hafnia_less_silica_eV": -1.126, "slab_gap_eV": 1.425, "highest_filled_state_shares": {"Si": 0.0, "O": 0.94, "Hf": 0.05, "Nb": 0.01, "Ce": 0.0}, "lowest_empty_state_shares": {"Si": 0.0, "O": 0.04, "Hf": 0.0, "Nb": 0.0, "Ce": 0.96}, "threshold_shift_V": -0.715, "largest_force_left_eV_per_angstrom": 0.384, "dopants": {"Ce": {"effective_coordination_number": 5.35, "oxygen_bond_angstrom": 2.257, "share_of_its_oxygens_on_Si": 0.37, "share_of_its_oxygens_on_Hf": 0.47}, "Nb": {"effective_coordination_number": 5.07, "oxygen_bond_angstrom": 1.958, "share_of_its_oxygens_on_Si": 0.15, "share_of_its_oxygens_on_Hf": 0.7}}, "Si_O_Si_bridges": 43, "oxygens_on_one_Si": 10, "O_O_bonds": 0}, "structure_from_the_learned_potentials": {"cell_angstrom": [10.5, 10.5, 30.0], "elements": "Si O O O O Si Si O O O Si O Si O O Si Si O Si Si O O O O O O O Si O O Si O O O O O O O Si O Si Si O O Si O Si O O O O Si O O O O Si O O O Si O O Si O O Si O O Si Si Si O O O O Hf O O Hf Hf O O O O O Hf O O O O O Hf O O O Hf O O O O O O Hf O O Hf Hf Hf O O O O O Hf O O Hf Hf Hf O O Hf O O Hf O O O O Hf Hf O O Hf O Hf O Hf Hf O Hf Hf O Nb O O O O O Ce O Ce O O O Ce O O O Nb O O Nb O Nb O Ce O O", "tags": "11111010010010001101010101001101001111001001101010010010000111100101101111211121121112111212112221221111212212122111111222222121212211222212222211111111111111111111111111", "positions_angstrom": [[9.057, 0.885, 12.45], [8.37, 7.861, 10.693], [3.893, 7.881, 12.228], [8.344, 6.949, 13.18], [9.556, 7.173, 18.883], [1.683, 9.349, 6.121], [9.21, 6.773, 9.847], [3.358, 4.165, 8.717], [4.925, 0.256, 5.878], [1.588, 9.192, 12.262], [9.61, 0.079, 6.305], [5.833, 0.377, 8.345], [3.794, 2.159, 11.664], [0.012, 7.313, 8.997], [5.95, 8.423, 5.549], [5.747, 9.278, 8.615], [8.49, 2.404, 10.182], [0.188, 0.965, 12.299], [7.364, 8.308, 6.393], [6.757, 2.825, 12.438], [2.105, 6.207, 7.964], [0.615, 4.032, 12.58], [8.967, 1.576, 6.127], [6.481, 2.629, 18.521], [4.511, 8.769, 7.67], [5.299, 8.725, 10.068], [7.072, 8.589, 7.976], [4.584, 9.181, 6.076], [4.149, 8.513, 16.681], [2.84, 0.891, 12.01], [1.116, 0.447, 8.426], [3.146, 3.487, 12.378], [8.209, 4.13, 6.817], [3.106, 8.949, 5.398], [9.704, 5.709, 10.989], [6.12, 6.669, 11.434], [7.282, 3.229, 10.933], [6.647, 8.869, 12.615], [8.014, 2.541, 7.049], [8.266, 6.064, 8.718], [2.746, 8.529, 13.208], [0.682, 6.831, 7.592], [0.907, 7.991, 6.514], [1.857, 4.634, 14.717], [7.404, 7.57, 12.007], [1.533, 2.036, 8.411], [9.312, 9.996, 15.031], [8.243, 2.182, 8.621], [1.515, 4.948, 10.271], [2.145, 10.183, 7.433], [6.48, 2.259, 6.641], [1.441, 0.167, 11.611], [10.131, 0.107, 7.863], [10.202, 5.732, 6.936], [0.754, 3.111, 17.292], [7.892, 6.78, 6.224], [8.597, 5.654, 7.168], [3.987, 2.076, 7.451], [8.492, 9.428, 5.986], [9.911, 3.19, 10.376], [1.92, 3.547, 13.498], [3.774, 6.448, 10.032], [8.575, 0.919, 10.88], [5.31, 1.259, 7.082], [0.48, 10.253, 5.427], [3.731, 2.112, 10.054], [3.064, 2.584, 8.649], [1.234, 0.019, 9.996], [6.369, 4.91, 16.672], [2.675, 5.5, 9.284], [4.754, 7.415, 10.923], [0.203, 4.434, 11.056], [5.278, 5.027, 18.965], [10.338, 8.746, 14.937], [1.949, 9.288, 22.788], [5.718, 0.543, 15.379], [5.666, 9.634, 20.064], [4.719, 1.22, 17.593], [8.948, 9.288, 22.787], [0.275, 1.1, 17.342], [6.771, 0.954, 17.167], [3.7, 8.962, 24.601], [0.225, 0.018, 20.977], [7.045, 6.987, 18.381], [8.901, 9.309, 19.784], [1.945, 1.316, 22.587], [1.763, 6.378, 20.365], [0.208, 5.161, 20.887], [3.608, 5.72, 20.968], [5.448, 4.037, 22.787], [1.961, 0.126, 16.401], [8.949, 4.04, 22.79], [5.44, 6.463, 20.464], [1.818, 7.842, 18.93], [3.698, 1.269, 24.541], [0.197, 6.521, 24.552], [3.7, 10.401, 23.07], [0.799, 6.302, 16.411], [7.199, 6.52, 24.546], [1.95, 4.04, 22.786], [3.412, 3.367, 16.716], [7.122, 0.332, 20.892], [3.285, 2.613, 19.83], [7.373, 4.395, 18.941], [0.201, 3.71, 24.6], [6.756, 8.131, 20.892], [5.448, 7.816, 24.177], [0.198, 10.403, 23.072], [5.212, 6.814, 17.286], [7.197, 3.71, 24.602], [0.42, 2.183, 19.864], [0.198, 8.964, 24.6], [8.946, 1.316, 22.59], [9.008, 4.634, 17.975], [4.466, 3.094, 18.381], [4.727, 7.869, 19.278], [6.475, 3.949, 13.582], [8.926, 1.162, 20.311], [8.679, 7.424, 20.694], [8.948, 7.816, 24.178], [8.95, 6.568, 22.593], [3.7, 6.52, 24.549], [5.448, 2.565, 24.176], [5.446, 1.315, 22.591], [0.198, 1.27, 24.543], [10.436, 3.975, 19.178], [7.197, 8.961, 24.601], [10.27, 9.261, 17.573], [5.446, 6.563, 22.593], [6.063, 7.268, 15.544], [8.949, 2.565, 24.176], [1.948, 7.817, 24.181], [8.715, 7.164, 16.252], [7.338, 5.561, 20.76], [0.199, 5.155, 23.078], [5.45, 9.287, 22.785], [3.699, 5.154, 23.076], [7.199, 1.269, 24.548], [2.154, 1.154, 20.46], [7.199, 5.152, 23.075], [1.947, 6.568, 22.596], [1.949, 2.565, 24.173], [7.2, 10.403, 23.074], [3.698, 3.711, 24.601], [1.917, 4.769, 16.688], [9.058, 4.756, 14.947], [2.046, 7.484, 14.224], [1.522, 0.079, 18.862], [7.993, 9.714, 16.034], [2.073, 2.157, 14.304], [5.832, 9.029, 14.566], [8.771, 10.187, 13.492], [10.067, 6.614, 14.46], [8.09, 2.072, 13.062], [8.568, 3.171, 20.102], [0.273, 7.833, 20.98], [2.109, 8.252, 16.45], [3.81, 10.393, 20.83], [1.673, 5.044, 18.753], [6.629, 9.744, 18.288], [8.389, 8.207, 17.628], [8.908, 1.102, 18.245], [3.356, 6.021, 16.893], [0.368, 9.055, 19.438], [7.562, 2.466, 15.979], [7.372, 4.128, 15.301], [5.333, 2.015, 12.223], [3.52, 1.16, 15.558], [9.977, 0.852, 15.573], [3.558, 9.591, 14.172]]}, "structure_after_r2SCAN": {"cell_angstrom": [10.5, 10.5, 30.0], "elements": "Si O O O O Si Si O O O Si O Si O O Si Si O Si Si O O O O O O O Si O O Si O O O O O O O Si O Si Si O O Si O Si O O O O Si O O O O Si O O O Si O O Si O O Si O O Si Si Si O O O O Hf O O Hf Hf O O O O O Hf O O O O O Hf O O O Hf O O O O O O Hf O O Hf Hf Hf O O O O O Hf O O Hf Hf Hf O O Hf O O Hf O O O O Hf Hf O O Hf O Hf O Hf Hf O Hf Hf O Nb O O O O O Ce O Ce O O O Ce O O O Nb O O Nb O Nb O Ce O O", "tags": "11111010010010001101010101001101001111001001101010010010000111100101101111211121121112111212112221221111212212122111111222222121212211222212222211111111111111111111111111", "positions_angstrom": [[9.087, 0.628, 12.315], [8.368, 7.825, 10.718], [3.932, 7.808, 12.224], [8.222, 6.649, 13.104], [9.214, 6.827, 18.574], [1.683, 9.349, 6.121], [9.212, 6.766, 9.84], [3.358, 4.165, 8.717], [4.925, 0.256, 5.878], [1.545, 9.035, 12.103], [9.61, 0.079, 6.305], [5.833, 0.377, 8.345], [3.814, 2.022, 11.627], [0.012, 7.313, 8.997], [5.95, 8.423, 5.549], [5.747, 9.278, 8.615], [8.53, 2.331, 10.167], [0.217, 0.87, 12.236], [7.364, 8.308, 6.393], [6.803, 2.615, 12.479], [2.105, 6.207, 7.964], [0.564, 3.948, 12.479], [8.967, 1.576, 6.127], [6.122, 2.341, 18.289], [4.511, 8.769, 7.67], [5.303, 8.731, 10.074], [7.072, 8.589, 7.976], [4.584, 9.181, 6.076], [3.872, 8.086, 16.312], [2.889, 0.727, 11.964], [1.116, 0.447, 8.426], [3.111, 3.321, 12.336], [8.209, 4.13, 6.817], [3.106, 8.949, 5.398], [9.716, 5.68, 10.968], [6.104, 6.583, 11.32], [7.371, 3.111, 11.016], [6.6, 8.681, 12.678], [8.014, 2.541, 7.049], [8.266, 6.064, 8.718], [2.64, 8.346, 13.085], [0.682, 6.831, 7.592], [0.907, 7.991, 6.514], [1.803, 4.474, 14.551], [7.37, 7.433, 11.98], [1.533, 2.036, 8.411], [9.198, 9.558, 14.724], [8.243, 2.182, 8.621], [1.521, 4.938, 10.259], [2.145, 10.183, 7.433], [6.48, 2.259, 6.641], [1.458, 0.06, 11.559], [10.131, 0.107, 7.863], [10.202, 5.732, 6.936], [0.439, 2.783, 16.951], [7.892, 6.78, 6.224], [8.597, 5.654, 7.168], [3.987, 2.076, 7.451], [8.492, 9.428, 5.986], [9.939, 3.15, 10.27], [1.838, 3.37, 13.374], [3.754, 6.464, 10.008], [8.671, 0.809, 10.742], [5.31, 1.259, 7.082], [0.48, 10.253, 5.427], [3.732, 2.053, 10.027], [3.064, 2.584, 8.649], [1.26, -0.037, 9.956], [6.149, 4.64, 16.509], [2.675, 5.5, 9.284], [4.763, 7.394, 10.878], [0.192, 4.387, 10.962], [4.883, 4.664, 18.734], [10.274, 8.34, 14.768], [1.47, 8.939, 22.475], [5.46, 0.298, 15.265], [5.237, 9.307, 19.661], [4.368, 0.823, 17.55], [8.468, 8.939, 22.474], [-0.064, 0.769, 17.113], [6.473, 0.697, 17.031], [3.22, 8.613, 24.288], [-0.24, -0.305, 20.661], [6.794, 6.535, 18.282], [8.451, 8.946, 19.532], [1.465, 0.967, 22.274], [1.288, 6.032, 20.091], [-0.246, 4.768, 20.554], [3.142, 5.382, 20.656], [4.969, 3.688, 22.474], [1.646, -0.171, 16.192], [8.47, 3.691, 22.477], [4.986, 6.115, 20.217], [1.402, 7.482, 18.669], [3.218, 0.92, 24.228], [-0.282, 6.172, 24.238], [3.22, 10.052, 22.757], [0.596, 6.015, 16.167], [6.719, 6.171, 24.233], [1.47, 3.691, 22.472], [3.128, 2.996, 16.586], [6.645, 0.037, 20.502], [2.792, 2.27, 19.644], [6.978, 4.129, 18.653], [-0.278, 3.361, 24.287], [6.27, 7.817, 20.581], [4.969, 7.467, 23.864], [-0.282, 10.054, 22.758], [4.921, 6.448, 17.136], [6.718, 3.361, 24.289], [0.014, 1.761, 19.363], [-0.282, 8.615, 24.287], [8.467, 0.967, 22.277], [8.593, 4.172, 17.526], [4.086, 2.702, 18.281], [4.343, 7.486, 18.922], [6.614, 3.716, 13.654], [8.48, 0.816, 20.023], [8.172, 7.055, 20.323], [8.468, 7.467, 23.864], [8.47, 6.218, 22.28], [3.22, 6.171, 24.236], [4.968, 2.216, 23.863], [4.966, 0.966, 22.277], [-0.282, 0.921, 24.23], [10.035, 3.592, 18.828], [6.717, 8.612, 24.288], [9.822, 8.879, 17.28], [4.967, 6.214, 22.28], [6.17, 7.197, 15.778], [8.469, 2.216, 23.863], [1.468, 7.468, 23.868], [8.582, 6.577, 15.95], [6.853, 5.176, 20.524], [-0.281, 4.806, 22.765], [4.97, 8.938, 22.472], [3.22, 4.805, 22.762], [6.72, 0.92, 24.234], [1.714, 0.733, 20.165], [6.72, 4.803, 22.762], [1.468, 6.218, 22.283], [1.469, 2.216, 23.86], [6.72, 10.054, 22.76], [3.219, 3.362, 24.288], [1.663, 4.442, 16.51], [9.199, 4.314, 14.712], [1.963, 7.206, 13.991], [1.114, -0.365, 18.566], [7.8, 9.226, 15.57], [1.848, 1.97, 14.16], [5.569, 8.762, 14.516], [8.915, 9.749, 13.117], [10.069, 6.164, 14.124], [8.024, 1.651, 13.027], [8.221, 2.856, 19.768], [-0.207, 7.459, 20.698], [1.776, 7.979, 16.267], [3.348, 10.013, 20.502], [1.271, 4.693, 18.482], [6.257, 9.37, 17.904], [8.029, 7.711, 17.14], [8.484, 0.72, 17.956], [3.114, 5.627, 16.752], [-0.117, 8.666, 19.157], [7.399, 2.148, 15.832], [7.495, 3.884, 15.398], [5.34, 1.895, 12.191], [3.236, 0.889, 15.412], [9.718, 0.456, 15.324], [3.324, 9.45, 14.087]]}, "run_times": ["melt and quench of 2 cells with the learned potential PET-MAD, 64 runs (170 atoms): 2,594 to 6,460 s each on 4 vCPUs (AMD EPYC, Intel Xeon).", "r²SCAN relaxation, 128 runs (170 atoms): 470 to 13,228 s each on 16 vCPUs (AMD EPYC, Intel Xeon).", "HSE06 single point, 4 runs (170 atoms): 803 to 1,091 s each on 16 vCPUs (AMD EPYC)."]}